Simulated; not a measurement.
{"formula": "CsMn2SnCl8", "space_group": "P-3", "property": "effective masses", "method": {"name": "r²SCAN+U+rVV10 without spin–orbit coupling or phonons, as the bare bands' conductivity masses, averaged over each edge's carriers at 300 K", "program": "The DFT code and BoltzTraP2 26.3.1"}, "notes": ["A carrier's mass is the harmonic mean over directions.", "The distance to the next band is the least at one k-point, among the states within 0.1 eV of the edge.", "A density-of-states mass is that of one band with both spins which would hold as many carriers.", "The moments are held in their order, which a real crystal may have lost at 300 K. Another order, even of nearly the same energy, can halve or double a heavy mass.", "These masses can depend strongly on the U, and with the same U two codes differed by a quarter in one of our tests. Real carriers in such a crystal may hop as small polarons, which are left out.", "Coordinates of k are in the reciprocal axes of the conventional cell.", "The remaining notes are on the crystal's structure and ground state.", "In our tests on five chlorides and bromides, the gap in r²SCAN with a U was up to 1.5 eV too narrow.", "r²SCAN+U+rVV10 can choose the wrong magnetic order, or give one to a crystal that really has none."], "caution": "Some of these results are doubtful; see the notes after them.", "values": {"electron_mass_mₑ": 0.75, "electron_masses_by_direction_mₑ": {"in the ab plane": 1.0, "along c": 0.5}, "electron_density_of_states_mass_mₑ": 0.44, "effective_density_of_conduction_states_at_300_K_per_cm3": 7.3e+18, "conduction_bottom_at": "Γ", "distance_to_the_next_conduction_band_of_its_spin_eV": 3.59, "distance_to_the_conduction_bottom_of_the_other_spin_eV": 2.94, "hole_mass_mₑ": 14, "hole_masses_by_direction_mₑ": {"in the ab plane": 18, "along c": 9.3}, "hole_density_of_states_mass_mₑ": 12, "effective_density_of_valence_states_at_300_K_per_cm3": 1e+21, "valence_top_at": "near k = (0.1, 0.21, 0.43)", "distance_to_the_next_valence_band_of_its_spin_eV": 1.24, "distance_to_the_valence_top_of_the_other_spin_eV": 0.9}, "structure": {"cell": {"a": 6.435, "c": 9.317}, "sites": [["Cs", "1a", 0, 0, 0], ["Mn", "2d", "1/3", "2/3", 0.251], ["Sn", "1b", 0, 0, 0.5], ["Cl", "2d", "1/3", "2/3", 0.0057], ["Cl", "6g", -0.0203, 0.3167, 0.3328]], "relaxed_in": "r²SCAN+U+rVV10 (U = 1.7 eV on Mn)", "starting_structure": "a calculated one from the Alexandria database"}, "ground_state": {"method": "r²SCAN+U+rVV10", "program": "dft", "energy_above_hull_meV_per_atom": 133, "magnetic_order": "ferromagnetic", "kind_of_order_is_decided_in_this_method": false}, "notes_on_the_results": {"notes": ["The gap of these bands, 0.40 eV, is well under HSE06's, 0.93, so their edges may be other states than the real ones, or have other shapes.", "The real crystal may be a metal, without these band edges.", "The remaining notes are on the crystal's structure and ground state.", "The magnetic order is undecided, since the lowest states are too close to rank with confidence.", "The gap depends on the order: in r²SCAN+U+rVV10 and on the same k-points, another state, with opposed spins and no net moment, has a gap that is 0.22 eV wider."], "on_the_method": {"known_error": "We have no test on magnets or on bands as narrow as its holes', whose masses depend strongly on the functional and the U, and whose real carriers often hop as small polarons."}}, "run_times": {"this_property": ["r²SCAN+U+rVV10 single point with band energies, 6 runs (12 atoms, 150 k-points, spin-polarised): from 8 s (bands at 1 k-point) to 71 s (bands at 320 k-points) on 16 vCPUs, summing to 4.0 min.", "BoltzTraP2, band interpolation and Boltzmann transport (12 atoms, 2 bands, 305 irreducible k-points): 4 s on 4 vCPUs (AMD EPYC).", "Together these used 65 vCPU-minutes."]}}